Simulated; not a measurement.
{"series": "Films of Ta(110) between two crystals of Rh(111)", "what_changes": "the film's thickness", "about": "These values are gathered from the members' own records, and the series may have further members that aren't given here. A pair of members is compared in the methods that have both. The methods disagree on it if two put it in opposite orders, each by more than any stated margin, and it's otherwise too close to tell if one is within that margin. Signs are counted likewise. A percentage is null where the mean size is within the margin. Agreement between methods doesn't show that they're right.", "quantities": [{"quantity": "the specific resistance at 300 K, in fΩ m²", "methods_and_checks": ["Landauer transmission at zero bias between perfect leads, by plane-wave DFT, with every method on one structure. The value is 1/G − (1/G₁ + 1/G₂)/2, where G₁ and G₂ are the ballistic conductances of the two leads alone. This method missed its lab check. On sharp joins of 27 pairs of elemental metals, the main method differed from the resistances measured in cold, mostly sputtered multilayers by a factor of 1.8 on average, with 16 too high, and several off by over threefold. A magnet counted by a quarter of the sum of its two spins' resistances. Without the 4 pairs that mix most in those samples the mean factor was 1.6. Where two pairs' measurements differ by over 75%, it ordered them rightly 83% of the time. Through a layer of h-BN it was many orders of magnitude under the one measurement, whose transferred sheet may not have been in clean contact. We found no usable measurement for a conducting liner, a residue or a compound's join."], "members": [{"member": "1 atomic plane of Ta(110)", "note": "11:9:11 cells of Rh:Ta:Rh, with their closest rows 5° apart and strains of up to 0.4%.", "r²SCAN": 1.01, "PBEsol": 0.946, "LAK": 1.08}, {"member": "2 atomic planes of Ta(110)", "note": "11:9:11 cells of Rh:Ta:Rh, with their closest rows 5° apart and strains of up to 0.4%.", "r²SCAN": 1.49, "PBEsol": 1.38, "LAK": 1.62}, {"member": "4 atomic planes of Ta(110)", "note": "11:9:11 cells of Rh:Ta:Rh, with their closest rows 5° apart and strains of up to 0.4%.", "r²SCAN": 1.49, "PBEsol": 1.41, "LAK": 1.57}, {"member": "7 atomic planes of Ta(110)", "note": "11:9:11 cells of Rh:Ta:Rh, with their closest rows 5° apart and strains of up to 0.4%.", "r²SCAN": 1.58, "PBEsol": 1.46, "LAK": 1.73}], "agreement": {"margin": 0.02, "all methods": {"on_each_member's_sign": {"agree": 4, "disagree": 0}, "on_each_pair's_order": {"agree": 5, "disagree": 1}}, "PBEsol against r²SCAN": {"on_each_member's_sign": {"agree": 4, "disagree": 0}, "on_each_pair's_order": {"agree": 5, "disagree": 0, "too_close_to_tell": 1}, "mean_difference": -0.0935, "mean_absolute_difference_as_percent_of_the_mean_size": 6.7, "mean_absolute_difference_in_changes_between_members_as_percent_of_their_mean_size": 11.6}, "LAK against r²SCAN": {"on_each_member's_sign": {"agree": 4, "disagree": 0}, "on_each_pair's_order": {"agree": 5, "disagree": 0, "too_close_to_tell": 1}, "mean_difference": 0.108, "mean_absolute_difference_as_percent_of_the_mean_size": 7.7, "mean_absolute_difference_in_changes_between_members_as_percent_of_their_mean_size": 17.0}}}, {"quantity": "the work of adhesion (the least, where several interfaces were parted), in J/m²", "methods_and_checks": ["Plane-wave DFT, at 0 K, with the other methods as single points. Works of adhesion missed our lab check, on 12 similar pairs, nearly all with Cu. Clean cells at 0 K differed from the measurements, most of which were made hot, by 99% of their size on average (10 too high)."], "members": [{"member": "1 atomic plane of Ta(110)", "note": "11:9:11 cells of Rh:Ta:Rh, with their closest rows 5° apart and strains of up to 0.4%.", "r²SCAN": 5.88, "PBEsol": 6.09, "RPBE": 5.07}, {"member": "2 atomic planes of Ta(110)", "note": "11:9:11 cells of Rh:Ta:Rh, with their closest rows 5° apart and strains of up to 0.4%.", "r²SCAN": 5.69, "PBEsol": 5.78, "RPBE": 4.86}, {"member": "4 atomic planes of Ta(110)", "note": "11:9:11 cells of Rh:Ta:Rh, with their closest rows 5° apart and strains of up to 0.4%.", "r²SCAN": 5.61, "PBEsol": 5.74, "RPBE": 4.79}, {"member": "7 atomic planes of Ta(110)", "note": "11:9:11 cells of Rh:Ta:Rh, with their closest rows 5° apart and strains of up to 0.4%.", "r²SCAN": 5.59, "PBEsol": 5.72, "RPBE": 4.78}], "agreement": {"margin": 0.05, "all methods": {"on_each_member's_sign": {"agree": 4, "disagree": 0}, "on_each_pair's_order": {"agree": 4, "disagree": 0, "too_close_to_tell": 2}}, "PBEsol against r²SCAN": {"on_each_member's_sign": {"agree": 4, "disagree": 0}, "on_each_pair's_order": {"agree": 4, "disagree": 0, "too_close_to_tell": 2}, "mean_difference": 0.14, "mean_absolute_difference_as_percent_of_the_mean_size": 2.5, "mean_absolute_difference_in_changes_between_members_as_percent_of_their_mean_size": 37.9}, "RPBE against r²SCAN": {"on_each_member's_sign": {"agree": 4, "disagree": 0}, "on_each_pair's_order": {"agree": 5, "disagree": 0, "too_close_to_tell": 1}, "mean_difference": -0.817, "mean_absolute_difference_as_percent_of_the_mean_size": 14.4, "mean_absolute_difference_in_changes_between_members_as_percent_of_their_mean_size": 7.4}}}]}